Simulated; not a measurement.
{"formula": "CeVOTe2", "space_group": "C2/m", "property": "a calculation that gave no result", "of": {"calculation": "magnetocrystalline anisotropy", "settings": {"functional": "r2SCAN", "self-consistent": false}}, "method": {"name": "magnetocrystalline anisotropy, for the crystal as relaxed in r²SCAN", "program": "dft"}, "notes": ["The remaining notes are on the crystal's structure and ground state.", "r²SCAN leaves the 4f electron of trivalent Ce at the Fermi level, which can make an insulator a metal. A partly filled 4f shell has several states in r²SCAN, and a calculation can end in one that is up to 0.1 eV per atom above the lowest.", "r²SCAN can give a metal moments that are too large, or that the real one lacks, and can choose the wrong order."], "structure": {"cell": {"a": 12.066, "b": 4.053, "c": 9.271, "beta": 93.82}, "sites": [["Ce", "4i", 0.2175, 0, 0.3373], ["V", "2a", 0, 0, 0], ["V", "2d", 0, 0.5, 0.5], ["O", "4i", 0.3308, 0, 0.55], ["Te", "4i", 0.0588, 0, 0.7058], ["Te", "4i", 0.3552, 0, 0.9373]], "relaxed_in": "r²SCAN", "starting_structure": "a calculated one, made by putting other elements into a structure from the Materials Project or the Crystallography Open Database and relaxing it with the learned potential PET-OMat"}, "ground_state": {"method": "r²SCAN", "program": "dft", "energy_above_hull_meV_per_atom": 44, "magnetic_order": "ferromagnetic"}, "notes_on_the_results": {"notes": ["The anisotropy is not settled, since the spins' response to spin–orbit coupling comes out unstable. An unstable response may be the method's fault, or the calculated collinear order may be no minimum."]}, "run_times": {"this_calculation": ["r²SCAN single point with force-theorem magnetic anisotropy, stopped by an error, 3 runs (10 atoms, 162 k-points, spin-polarised): 1.7 to 4.9 min each on 16 vCPUs (Intel Xeon), summing to 8.9 min."]}}